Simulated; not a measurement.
{"formula": "K3NaRu2O8", "space_group": "C2/c", "property": "electronic permittivity and Born charges", "method": {"name": "HSE06 perturbation theory, with the ions held, on the structure from r²SCAN, in its magnetic order", "program": "dft", "known_error": "In our tests of HSE06 on 15 magnetic insulators, beside four in which it gave no value or didn't finish, the electronic permittivity was typically 6% from the measured one, and no crystal's mean error was much over 10%, except in two compounds of Eu, whose values were 20 and 51% too high, but no tested crystal had a moment on a 4d or 5d metal."}, "notes": ["The indices and the reflectance, at normal incidence, hold well below the gap and above the vibrations, and the polarisability is by Clausius and Mossotti's relation. A single permittivity is a mean over directions, and the single index and the reflectance follow from the mean electronic permittivity. The principal indices are listed lowest first, and the birefringence is their spread.", "Tensors have x along a and y in the plane of a and b, and a Born tensor is that of the atom at its site's listed position, with a row for each direction of the field. An element's sites are numbered in the structure's order.", "The structure's stability wasn't tested in HSE06.", "The remaining notes are on the crystal's structure and ground state.", "r²SCAN can choose the wrong magnetic order, or give one to a crystal that really has none."], "caution": "Some of these results are doubtful; see the notes after them.", "values": {"electronic_permittivity": 2.88, "refractive_index": 1.7, "principal_refractive_indices": [1.686, 1.694, 1.709], "birefringence": 0.023, "reflectance_below_the_gap": 0.067, "electronic_polarisability_Å3_per_formula_unit": 21.2, "electronic_permittivity_tensor": [[2.84, 0, 0], [0, 2.87, 0], [0, 0, 2.92]], "born_charges_e": [{"site": "K1", "mean": 1.23, "tensor": [[1.34, 0, -0.09], [0, 1.43, 0], [-0.05, 0, 0.91]]}, {"site": "K2", "mean": 1.21, "tensor": [[1.1, 0.01, 0.01], [-0.04, 1.07, -0.02], [-0.01, -0.12, 1.46]]}, {"site": "Na", "mean": 1.49, "tensor": [[1.51, -0.01, 0.07], [0.08, 1.51, -0.17], [-0.07, 0.17, 1.44]]}, {"site": "Ru", "mean": 3.28, "tensor": [[3.16, -0.1, 0.01], [-0.09, 3.28, 0.24], [0.09, 0.02, 3.39]]}, {"site": "O1", "mean": -1.47, "tensor": [[-1.45, -0.7, -0.22], [-0.76, -2.09, -0.26], [-0.18, -0.1, -0.88]]}, {"site": "O2", "mean": -1.47, "tensor": [[-1.31, -0.51, -0.39], [-0.46, -1.71, -0.53], [-0.27, -0.53, -1.39]]}, {"site": "O3", "mean": -1.4, "tensor": [[-0.75, -0.01, -0.16], [-0.03, -1.03, 0.63], [-0.15, 0.57, -2.44]]}, {"site": "O4", "mean": -1.49, "tensor": [[-2.17, 0.15, 0.75], [0.27, -1.0, -0.11], [0.57, 0.06, -1.31]]}]}, "structure": {"cell": {"a": 10.244, "b": 5.958, "c": 15.145, "beta": 91.42}, "sites": [["K", "4e", 0, 0.0672, 0.25], ["K", "8f", 0.1706, 0.4705, 0.9188], ["Na", "4a", 0, 0, 0], ["Ru", "8f", 0.1648, 0.4749, 0.6427], ["O", "8f", 0.0677, 0.2336, 0.6234], ["O", "8f", 0.0836, 0.305, 0.0824], ["O", "8f", 0.1818, 0.4316, 0.2521], ["O", "8f", 0.1851, 0.0481, 0.4128]], "relaxed_in": "r²SCAN", "starting_structure": "a calculated one from the Materials Project"}, "ground_state": {"method": "r²SCAN", "program": "dft", "energy_above_hull_meV_per_atom": 21, "magnetic_order": "antiferromagnetic"}, "notes_on_the_results": {"notes": ["Where the gap without exact exchange is narrow or closed, as it is here, HSE06's electronic permittivity can be far off.", "The remaining notes are on the crystal's structure and ground state.", "Without a U, the gap in r²SCAN of a compound with moments on an open d shell can be several times too narrow.", "The ground state leaves out spin–orbit coupling, which is strong on Ru, and can change or remove the moments, and with them the order and any gap."]}, "run_times": {"this_property": ["HSE06 single point (56 atoms, 12 k-points, spin-polarised): 3.4 min on 16 vCPUs (Intel Xeon).", "HSE06 DFPT permittivity and Born charges with their ground state (56 atoms, 12 k-points, further k-points of its own for the field's response, spin-polarised): 49 min on 32 vCPUs (Intel Xeon).", "Together these used 27 vCPU-hours."]}}